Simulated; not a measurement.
{"formula": "K3CmSb2O6", "space_group": "P-3m1", "property": "electric field gradients and quadrupole couplings", "method": {"name": "r²SCAN", "program": "dft", "known_error": "In our tests on 74 crystals, none a known magnet or with a U, 83 quadrupole couplings lay typically 10% from the measured ones, but small ones can be far off, and in four salts with nearly degenerate d orbitals Fe's Mössbauer splittings were mostly 1.6 to 3 times too large."}, "notes": ["The gradients are for atoms at rest. Vzz is the tensor's principal value of largest size. A coupling is the size of eQVzz/h, for the isotope's tabulated quadrupole moment Q (Stone, IAEA, INDC(NDS)-0833, 2021). A site's number counts its element's sites in the structure's order.", "Spin–orbit coupling is left out, which can move the gradients at and beside Cm and Sb. In our tests it moved some heavy elements' by next to nothing, and Bi's in Bi₂Se₃ by over half.", "The gradients are those of the magnetic state, whose order, uneven filling of the orbitals or slight distortion can give a site a gradient or an asymmetry that the structure's symmetry forbids. Where it makes a site's atoms differ, the largest is given. An NQR line leaves out the hyperfine field of that order, which would split it.", "The remaining notes are on the crystal's structure and ground state.", "Nearly all the compounds of Cm from which the hull is built are copies of like elements' compounds, so a missing competing phase is likelier than usual.", "The gap in r²SCAN is typically 20 to 30% too narrow, by our tests.", "With spin–orbit coupling a gap in r²SCAN is usually too narrow, so it needn't be nearer the real one than the gap without.", "r²SCAN can choose the wrong magnetic order, or give one to a crystal that really has none."], "values": {"sites": {"K1": {"Vzz_1e21_V_per_m2": -3.31, "asymmetry": 0.0, "isotope": "39K", "quadrupole_coupling_size_MHz": 4.82, "highest_NQR_line_MHz": 2.41}, "K2": {"Vzz_1e21_V_per_m2": 0.46, "asymmetry": 0.0, "isotope": "39K", "quadrupole_coupling_size_MHz": 0.673, "highest_NQR_line_MHz": 0.337}, "Cm": {"Vzz_1e21_V_per_m2": null}, "Sb": {"Vzz_1e21_V_per_m2": -31.4, "asymmetry": 0.0, "Vzz_axis": "along c", "isotope": "121Sb", "quadrupole_coupling_size_MHz": 413, "highest_NQR_line_MHz": 124}, "O": {"Vzz_1e21_V_per_m2": 7.55, "asymmetry": 0.17, "isotope": "17O", "quadrupole_coupling_size_MHz": 4.67, "highest_NQR_line_MHz": 1.39}}}, "structure": {"cell": {"a": 6.138, "c": 7.139}, "sites": [["K", "1a", 0, 0, 0], ["K", "2d", "1/3", "2/3", 0.3576], ["Cm", "1b", 0, 0, 0.5], ["Sb", "2d", "1/3", "2/3", 0.8299], ["O", "6i", 0.1751, 0.8249, 0.6961]], "relaxed_in": "r²SCAN", "starting_structure": "a guess, made by putting other elements into another crystal's structure, with its cell estimated from like compounds, by learned potentials and a fit to DFT's volumes"}, "ground_state": {"method": "r²SCAN", "program": "dft", "energy_above_hull_meV_per_atom": 0, "magnetic_order": "antiferromagnetic"}, "notes_on_the_results": {"notes": ["In 10²¹ V/m², Vzz comes out as −11.1 (asymmetry 0.00) at Cm. That isn't given as a value, since the f shell may be partly filled, and this calculation can't be relied on for which of its orbitals are filled.", "By Löwdin's projections, Sb's p orbital along the axis of Vzz holds 1.01 electrons, and the two across it 0.60 each on average. These counts move charge from anions to cations, so they compare only between sites with like neighbours, and to about 0.03 electron. In our tests such counts followed large changes of a gradient, but not always those of about 10%."]}, "run_times": {"this_property": ["r²SCAN single point with electric field gradients (24 atoms, 90 k-points, spin-polarised): 66 s on 16 vCPUs (Intel Xeon).", "r²SCAN single point (24 atoms, 90 k-points, spin-polarised): 59 s on 16 vCPUs (Intel Xeon).", "Together these used 33 vCPU-minutes."]}}